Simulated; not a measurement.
{"formula": "BiTaO4", "space_group": "P-1", "property": "band gap under pressure", "method": {"name": "r²SCAN, from cells of slightly less and more volume with the shape and atoms relaxed, at 0 K", "program": "dft", "known_error": "In our tests of r²SCAN on nine mostly stiff crystals without moments, the gap's dE/d ln V was on average 1.0 eV from the measured one and its dE/dP 7 meV per GPa, though a soft crystal's error per GPa can be many times that."}, "notes": ["The slopes leave out spin–orbit coupling, which can change them.", "The remaining notes are on the crystal's structure and ground state.", "A real form can lie above another if it is made at high pressure or temperature. DFT can also misrank two forms, as r²SCAN puts rutile above anatase, and hcp Co above bcc.", "With spin–orbit coupling a gap in r²SCAN is usually too narrow, so it needn't be nearer the real one than the gap without."], "caution": "The crystal's structure or ground state is in some doubt; see the notes after the results.", "values": {"gap_slope_with_pressure_meV_per_GPa": -31.4, "gap_slope_with_log_volume_eV": 3.17, "least_direct_gap_slope_with_log_volume_eV": 3.17, "hydrostatic_bulk_modulus_GPa": 101}, "structure": {"cell": {"a": 5.59, "b": 7.693, "c": 7.806, "alpha": 102.67, "beta": 90.16, "gamma": 93.49}, "sites": [["Bi", "2i", 0.2138, 0.1666, 0.384], ["Bi", "2i", 0.2675, 0.1188, 0.8786], ["Ta", "2i", 0.2584, 0.6749, 0.3097], ["Ta", "2i", 0.2753, 0.6569, 0.8084], ["O", "2i", 0.0448, 0.8478, 0.8551], ["O", "2i", 0.063, 0.8929, 0.327], ["O", "2i", 0.0576, 0.4556, 0.781], ["O", "2i", 0.2073, 0.6704, 0.5493], ["O", "2i", 0.3408, 0.6837, 0.0531], ["O", "2i", 0.4253, 0.4521, 0.2705], ["O", "2i", 0.4559, 0.1663, 0.6359], ["O", "2i", 0.4896, 0.1059, 0.1785]], "relaxed_in": "r²SCAN", "starting_structure": "a calculated one from the Materials Project"}, "ground_state": {"method": "r²SCAN", "program": "dft", "energy_above_hull_meV_per_atom": 9, "band_gap_eV": 3.39, "band_gap_with_spin_orbit_eV": 3.04, "magnetic_order": "none"}, "notes_on_the_results": {"notes": ["With 2% less and more volume (steps of 0.02 in ln V), and the shape and atoms relaxed, the pressure changes by +2.20 and −1.84 GPa, which is a bulk modulus of 101 GPa. Each 1% of volume changes a by 0.28%, b by 0.38% and c by 0.33%, and the angles too.", "The r²SCAN gap changes by −62 meV when squeezed and by +65 meV when stretched, so dE/d ln V is 3.17 eV and dE/dP is −31.4 meV per GPa.", "The gap stays direct, so the least direct gap has nearly the same slope.", "The remaining notes are on the crystal's structure and ground state.", "The crystal lies 9 meV per atom above another structure of this formula, a measured one (COD 1532721) in space group Pnna.", "Without spin–orbit coupling, a wide gap in r²SCAN of an oxide of Bi is typically within about 10% of the measured edge of absorption."]}, "run_times": {"this_property": ["r²SCAN relaxation in a fixed cell, 11 runs (24 atoms, 120 k-points): from 54 s (6 steps) to 6.0 min (9 steps) on 16 vCPUs, summing to 38 min.", "r²SCAN single point with band energies, 3 runs (24 atoms): from 20 s (36 k-points, bands at 36 k-points) to 27 s (30 k-points, bands at 76 k-points) on 16 vCPUs, summing to 71 s.", "Together these used 11 vCPU-hours."]}}